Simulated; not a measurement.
{"formula": "Sc3PdGa", "space_group": "Cmcm", "property": "magnetic ordering temperature, exchange couplings and magnons", "method": {"name": "r²SCAN linear response, with a classical Monte Carlo", "program": "The DFT code and UppASD 6.0.2"}, "notes": ["The spins are turned slightly, with all the electrons free to relax, and the energy is mapped on E = −Σ J e·e over pairs of unit vectors, so a positive J favours parallel spins.", "The Curie–Weiss temperature is much rougher than an ordering temperature, and can have the wrong sign where couplings compete.", "A coupling's neighbours are the number of such pairs that an atom of its first site has, on average.", "An element's sites are numbered as they come in the structure.", "The remaining notes are on the crystal's structure and ground state.", "r²SCAN can give a metal moments that are too large, or that the real one lacks, and can choose the wrong order."], "caution": "Some of these results are doubtful; see the notes after them.", "values": {"neel_temperature_K": 293, "mean_field_temperature_K": 531, "curie_weiss_temperature_K": 458, "model_keeps_the_order": true, "magnon_bandwidth_meV": 665, "fastest_magnon_speed_km_per_s": 28, "slowest_magnon_speed_km_per_s": 19, "mean_spins_with_what_they_induce_μB": {"Sc1": 0.74, "Sc3": 0.78}, "chief_couplings": [{"pair": "Sc1–Sc1", "distance_Å": 3.22, "neighbours": 2, "spins": "parallel", "J_meV": 33.3}, {"pair": "Sc1–Sc1", "distance_Å": 4.72, "neighbours": 4, "spins": "parallel", "J_meV": -7.2}, {"pair": "Sc1–Sc3", "distance_Å": 3.24, "neighbours": 2, "spins": "parallel", "J_meV": 32.1}, {"pair": "Sc1–Sc3", "distance_Å": 3.34, "neighbours": 4, "spins": "parallel", "J_meV": 8.4}, {"pair": "Sc1–Sc3", "distance_Å": 9.16, "neighbours": 2, "spins": "opposed", "J_meV": -0.8}, {"pair": "Sc3–Sc3", "distance_Å": 3.26, "neighbours": 2, "spins": "parallel", "J_meV": 31.0}, {"pair": "Sc3–Sc3", "distance_Å": 4.72, "neighbours": 4, "spins": "parallel", "J_meV": -6.9}]}, "structure": {"cell": {"a": 4.729, "b": 17.65, "c": 4.714}, "sites": [["Sc", "4c", 0, 0.0621, 0.25], ["Sc", "4c", 0, 0.2497, 0.25], ["Sc", "4c", 0, 0.4364, 0.25], ["Pd", "4c", 0, 0.6565, 0.25], ["Ga", "4c", 0, 0.8459, 0.25]], "relaxed_in": "r²SCAN", "starting_structure": "a calculated one from the Alexandria database"}, "ground_state": {"method": "r²SCAN", "program": "dft", "energy_above_hull_meV_per_atom": 86, "magnetic_order": "antiferromagnetic"}, "notes_on_the_results": {"notes": ["In this calculation it is a metal.", "All of one atom's couplings add up to: Sc1 +139, Sc3 +136 meV. In such a sum each counts as positive where it favours this order. The model fades them out between 12 and 24 Å, and each sum is of the faded ones, though the chief couplings are given whole. In the model, parallel spins lie 9.4 meV per spin above this order, with the structure held.", "In the model this order is stable against every small turn, so no spiral, canting or other order lies lower.", "Moments this small change their size as they turn, which the model leaves out, so the temperatures may be wrong by a factor of two or more.", "The magnons are from linear spin-wave theory without anisotropy. The higher magnons would be broadened by the electrons' spin flips. The model holds these small moments at a fixed size, so its magnons may be far off.", "The response is on a k-mesh of 363 points, with a smearing of 0.1 eV.", "A metal's distant couplings converge slowly. In our test on 142 metals of up to 16 atoms, by the force theorem, a k-mesh 1.5 times as fine, with the couplings faded out by 36 Å, changed the mean-field temperature by a median 1%. It changed those stiffnesses and magnon speeds that we would give as values by a median 3%, and one in ten by over 14%, and it reversed the order's stability against small turns in 9 of the metals."]}, "run_times": {"this_property": ["r²SCAN single point (20 atoms, 36 k-points, spin-polarised, light settings): 24 s on 4 vCPUs (Intel Xeon).", "r²SCAN single point with exchange couplings (20 atoms, 363 k-points, spin-polarised): 8.4 min on 60 vCPUs (Intel Xeon).", "UppASD, classical Heisenberg Monte Carlo temperature scan with the model's ground state and spin waves (8 spins and 4,688 couplings per cell, supercells of some thousands of spins): 8.3 min on 4 vCPUs (AMD EPYC).", "Together these used 8.9 vCPU-hours."]}}